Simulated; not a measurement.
{"formula": "CsRbPuBr6", "space_group": "Cc", "property": "Bader charges", "method": {"name": "r²SCAN+U (U = 1 eV on Pu), with Bader's analysis of the density", "program": "our DFT code", "known_error": "In our tests on over 100 crystals, our DFT code's and VASP's mean charges of an element differed by 0.01 e in the median, and by about 0.3 e at most, in perchlorates, where our DFT code's match a calculation with all the electrons."}, "notes": ["A Bader charge is not an oxidation state: in a salt it's usually smaller, and in an alloy it also counts how the atoms share the space.", "Our own script averages the atoms' charges, and gives any maximum of the density on a bond between two like atoms of a non-metal or metalloid to those atoms.", "The values leave out spin–orbit coupling.", "The remaining notes are on the crystal's structure and ground state.", "An order of f orbitals can distort a crystal far more here than it really does.", "With spin–orbit coupling a gap in r²SCAN+U is usually too narrow, so it needn't be nearer the real one than the gap without.", "r²SCAN+U can choose the wrong magnetic order, or give one to a crystal that really has none."], "caution": "The crystal's structure or ground state is in some doubt; see the notes after the results.", "values": {"mean_charges_e": {"Cs": 0.87, "Rb": 0.89, "Pu": 2.1, "Br": -0.64}, "mean_basin_volumes_Å3": {"Cs": 39.6, "Rb": 32.2, "Pu": 19.0, "Br": 41.3}}, "structure": {"cell": {"a": 7.8, "b": 13.744, "c": 12.66, "beta": 90.1}, "sites": [["Cs", "4a", 0, 0.0026, 0], ["Rb", "4a", 0.0041, 0.3316, 0.2518], ["Pu", "4a", 0.0015, 0.3368, 0.8694], ["Br", "4a", 0.0273, 0.166, 0.7552], ["Br", "4a", 0.2328, 0.0926, 0.2495], ["Br", "4a", 0.2383, 0.4356, 0.748], ["Br", "4a", 0.2581, 0.2638, 0.9974], ["Br", "4a", 0.2693, 0.2553, 0.5], ["Br", "4a", 0.4825, 0.0041, 0.9894]], "relaxed_in": "r²SCAN+U (U = 1 eV on Pu)", "starting_structure": "a calculated one from the Alexandria database"}, "ground_state": {"method": "r²SCAN+U", "program": "our DFT code", "energy_above_hull_meV_per_atom": 6, "magnetic_order": "ferromagnetic", "kind_of_order_is_decided_in_this_method": false}, "notes_on_the_results": {"notes": ["The remaining notes are on the crystal's structure and ground state.", "The crystal's relaxation moved far from the starting structure.", "The crystal's relaxation began in space group P-31c with 18 atoms in the primitive cell, and didn't keep that symmetry.", "The ground state's moments on plutonium are the spins alone, without the orbital moments that spin–orbit coupling brings. The real moments on plutonium, and their order, may be quite different, or they may vanish.", "The magnetic order is undecided, since the lowest states are too close to rank with confidence. The spins lie 7.8 Å or more apart and hardly couple, so they would be paramagnetic at all but the lowest temperatures.", "The gap depends on the order: in r²SCAN+U and on the same k-points, another state, with opposed spins and no net moment, has a gap that is 0.05 eV wider."]}, "run_times": {"this_property": ["Our DFT code, r²SCAN+U single point with Bader charges (18 atoms, 108 k-points, spin-polarised): 3.6 min on 16 vCPUs (Intel Xeon)."]}}